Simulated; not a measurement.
{"property": "binding energies and charge levels of a defect pair", "host": "α-quartz SiO₂", "formula": "SiO2", "space_group": "P3_221", "defect": "Zr on a site of Si next to an interstitial K", "symbol": "Zr_Si–K_i", "method": "The defects' values and the gaps are calculated by DFT, and not measured. The main ones are the hybrid HSE06's, with PBE0's and r²SCAN's beside them where those were obtained. The program is the DFT code, a plane-wave PAW code, at 420 eV, with one mean-value k-point in each supercell. In every functional the cell is held at r²SCAN's lattice, and the host's sites and the distances between them are r²SCAN's. At each charge r²SCAN relaxed many starts in the small cell (sites, bonds made or broken, spins and random moves), and the best of those in the main cell. HSE06 then relaxed the best few at the charges that might be stable, with further starts where a carrier might settle on one atom. PBE0, whose gap is wider, relaxed HSE06's lowest states again. Charged cells have Kumagai and Oba's correction (Phys. Rev. B 89, 195205), by our own code, with the static permittivity. Band edges are the perfect crystal's in the same functional, a hybrid's from a coarse mesh plus r²SCAN's change to a fine one, and they aren't shifted to the measured gap. As a check of the size, r²SCAN's lowest structures were relaxed again in the large cell. There is no spin–orbit coupling, dispersion term or vibrational energy. Each run's spin is collinear and fixed. Open shells with no net spin were tried only on dangling bonds in a covalent crystal, or where some moments had turned over by themselves. Holes on separate anions were mostly tried only with parallel spins, so their net spin is undecided.", "known_error": "Against 60 measured levels of pairs, most of them in Si and none a deep one in an oxide, this method's HSE06 missed by 0.09 eV on average and by at most 0.42, so close levels or spins may be in the wrong order, and 14 of the 60 came out metastable or at or beyond a band's edge. Against 18 measured binding energies HSE06 missed by 0.21 eV on average and by at most 0.74, nearly always binding too strongly. Other functionals' values weren't checked against measurements. Levels in wide-gap oxides and nitrides are probably less sure, since they move with the share of exact exchange. The large cell moved about 95% of r²SCAN's levels and bindings by 0.09 eV or less, though it tends to move a layered host's further. Searching 61 defects again, with three times the random moves, found a lower state in HSE06 for 5 of them, by 0.2 to 0.5 eV, and at 7 of 183 stable charges.", "definitions": "The two parts are nearest neighbours of their kinds of site, and an interstitial lies beside its partner or on an atom beside it. A binding energy is the separate parts' energy less the pair's, so it's positive where they attract. At a fixed charge the parts share it in the cheapest way that their counted states allow, which may leave a hole (h⁺) or an electron (e⁻) to the crystal. At a given Fermi level each has its own stable charge, and electrons come and go at that level. A neutral defect is the lowest of its neutral state and its charged ones with their carriers given to the crystal, at the band's edge or self-trapped. Each charge has the lowest sites, shape and spin that were found for it, so a level may join states on unlike sites. Levels are thermodynamic. Stable charges, structures and unlabelled values are HSE06's. A level at or just beyond an edge is of a localised state, and may lie inside the real gap, above all where HSE06's is too narrow. Another functional's values are for the same charges, from its own valence band, and may lie outside its own gap. They're left out where no such state was obtained in it, or its lowest isn't counted. A state isn't counted if a carrier has over 30% of its weight spread on the far half of the atoms, so shallow, hydrogen-like levels are missing, and such a donor or acceptor shows as charged across the gap. Nor is one in which the host breaks down at an extreme charge, by joining its anions with more holes than the parts bring or by further atoms leaving their sites, though most that have a milder charge's shape do count, as do most pairs with v_O at +2. Such states weren't searched in full. A state's energy is its cell's less the perfect cell's, with its electrons exchanged at the valence band's top and no reservoir for its atoms. Its nearest atoms are in Å from its middle. An atom's moment is the spin in its share of the cell, which can be a neighbour's dangling bond's. A small v is a vacancy.", "notes_with_values_in_HSE06_unless_they_name_another_method": ["Some of these results are doubtful; see the notes after them."], "band_gap_eV": {"HSE06": 7.78, "PBE0": 8.55, "r2SCAN": 6.6}, "binding_energies": {"at_fixed_charge": [{"reaction": "Zr_Si(0) + K_i(+1) → Zr_Si–K_i(+1)", "binding_eV": {"HSE06": 0.21, "PBE0": 0.21, "r2SCAN": 0.23, "r2SCAN_in_the_large_cell": 0.39}}, {"reaction": "Zr_Si(0) + K_i(-1) → Zr_Si–K_i(-1)", "binding_eV": {"HSE06": 0.4, "PBE0": 0.41, "r2SCAN": 0.45, "r2SCAN_in_the_large_cell": 0.13}}], "by_fermi_level_in_HSE06": [{"fermi_level": "the valence band's top", "reaction": "Zr_Si(0) + K_i(+1) → Zr_Si–K_i(+1)", "binding_eV": {"HSE06": 0.21}}, {"fermi_level": "mid-gap", "reaction": "Zr_Si(0) + K_i(+1) → Zr_Si–K_i(+1)", "binding_eV": {"HSE06": 0.21}}, {"fermi_level": "the conduction band's bottom", "reaction": "Zr_Si(-1) + K_i(-1) → Zr_Si–K_i(-1) + e⁻", "binding_eV": {"HSE06": 0.13}}], "between_neutral_defects_in_HSE06": {"binding_eV": {"HSE06": 1.13}, "with_their_carriers_in_the_crystal": []}}, "stable_charges_in_HSE06": [1, -1], "charge_transition_levels": [{"transition": "(+1/-1)", "above_valence_band_eV": {"HSE06": 6.48, "PBE0": 6.88, "r2SCAN": 5.6, "r2SCAN_in_the_large_cell": 5.76}, "below_conduction_band_in_HSE06_eV": 1.3}], "levels_of_metastable_charges_between": [{"transition": "(+1/0)", "above_valence_band_eV": {"HSE06": 6.56, "r2SCAN": 5.64}, "below_conduction_band_in_HSE06_eV": 1.23}, {"transition": "(0/-1)", "above_valence_band_eV": {"HSE06": 6.41, "r2SCAN": 5.56}, "below_conduction_band_in_HSE06_eV": 1.37}], "parts_alone": {"Zr_Si": {"stable_charges_in_HSE06": [0, -1], "charge_transition_levels": [{"transition": "(0/-1)", "above_valence_band_eV": {"HSE06": 7.5, "PBE0": 7.9, "r2SCAN": 6.55, "r2SCAN_in_the_large_cell": 6.57}, "below_conduction_band_in_HSE06_eV": 0.28}]}, "K_i": {"stable_charges_in_HSE06": [1, -1], "charge_transition_levels": [{"transition": "(+1/-1)", "above_valence_band_eV": {"HSE06": 6.58, "PBE0": 6.98, "r2SCAN": 5.71, "r2SCAN_in_the_large_cell": 5.63}, "below_conduction_band_in_HSE06_eV": 1.2}], "levels_of_metastable_charges_between": [{"transition": "(+1/0)", "above_valence_band_eV": {"HSE06": 7.47, "r2SCAN": 6.52}, "below_conduction_band_in_HSE06_eV": 0.31}, {"transition": "(0/-1)", "above_valence_band_eV": {"HSE06": 5.69, "r2SCAN": 4.91}, "below_conduction_band_in_HSE06_eV": 2.09}]}}, "states": [{"method": "HSE06", "charge": 1, "stable_for_fermi_levels_eV": [0.0, 6.48], "net_spin_μB": 0, "structure": "One K lies between the sites, with 8 O at 2.42 to 3.00 Å and 4 Si at 2.99 to 3.12 Å. One Zr lies on a 4-fold site of Si, with 4 O at 1.92 to 1.95 Å. Those two atoms are 3.35 Å apart.", "energy_eV": {"HSE06": -5092.838}, "of_which_Kumagai_Oba_correction_eV": 0.625, "nearest_atoms": ["K 0.43 -0.70 1.46", "Zr -0.43 0.70 -1.46", "O -1.50 1.52 -2.83", "O 1.42 0.47 -1.93", "O -0.16 1.88 0.05", "O -1.22 -0.82 -0.52", "O -1.46 -2.19 1.65", "O 2.65 0.29 1.24"]}, {"method": "HSE06", "charge": 0, "stable_for_fermi_levels_eV": null, "net_spin_μB": 1, "structure": "One K lies between the sites, with 8 O at 2.43 to 3.05 Å and 4 Si at 3.01 to 3.08 Å. One Zr lies on a 4-fold site of Si, with 4 O at 1.98 to 2.03 Å. Those two atoms are 3.22 Å apart. Its largest moments, in μB, are 0.69 on Zr.", "energy_eV": {"HSE06": -5086.282}, "of_which_Kumagai_Oba_correction_eV": 0}, {"method": "HSE06", "charge": -1, "stable_for_fermi_levels_eV": [6.48, 7.78], "net_spin_μB": 0, "structure": "One O lies between the sites, with 1 Si at 1.73 Å and 1 Zr at 1.90 Å. One O lies between the sites, with 2 Si at 1.58 to 1.70 Å. One K lies between the sites, with 9 O at 2.44 to 3.08 Å and 3 Si at 2.99 to 3.05 Å. One Zr lies 0.84 Å from a 4-fold site of Si, with 4 O at 1.90 to 2.16 Å. A 2-fold site of O is empty, 2.54 Å from the O, 4.58 Å from the O and 3.81 Å from the K. A 2-fold site of O is empty, 1.31 Å from the O, 1.07 Å from the O and 5.53 Å from the K. The two empty sites are 3.58 Å apart.", "energy_eV": {"HSE06": -5079.871}, "of_which_Kumagai_Oba_correction_eV": 0.082, "nearest_atoms": ["O 0.00 -0.25 -0.93", "O -0.53 -2.39 -1.71", "K -1.25 2.53 2.52", "Zr 0.49 0.71 0.63", "Si -1.11 -0.85 -2.12", "Si 0.16 -3.13 -0.51", "Si 2.77 1.27 -0.63", "O -0.34 -0.34 2.09", "O 1.12 2.18 2.07", "O -0.97 1.97 0.12", "O 0.53 -4.59 -1.10", "O 2.67 4.27 2.26", "O 2.59 -5.98 -1.62"], "next_state_found": {"method": "HSE06", "higher_by_eV": {"HSE06": 0.08}, "net_spin_μB": 0, "structure": "One O lies between the sites, with 1 Si at 1.71 Å and 1 Zr at 1.95 Å. One O lies between the sites, with 2 Si at 1.58 to 1.74 Å. One K lies between the sites, with 8 O at 2.41 to 3.14 Å and 3 Si at 2.99 to 3.05 Å. One Zr lies 0.73 Å from a 4-fold site of Si, with 4 O at 1.95 to 2.16 Å. A 2-fold site of O is empty, 2.35 Å from the O, 4.36 Å from the O and 3.18 Å from the K. A 2-fold site of O is empty, 1.18 Å from the O, 1.16 Å from the O and 5.64 Å from the K. The two empty sites are 3.32 Å apart."}}], "search": {"charges_tried": [-3, -2, -1, 0, 1], "r2SCAN_relaxations_in_the_small_cell": 382, "r2SCAN_relaxations_in_the_main_cell": 39, "HSE06_relaxations": 10}, "host_crystal": {"lattice": "relaxed in r²SCAN", "primitive_cell_Å": ["4.9208 0.0000 0.0000", "-2.4604 4.2615 0.0000", "0.0000 0.0000 5.4165"], "atoms_Å": ["Si 2.3079 0.0000 3.6110", "Si -1.1539 1.9987 1.8055", "Si 1.3064 2.2628 0.0000", "O -1.0889 3.1153 2.9720", "O 0.3069 1.7608 1.1665", "O 0.7820 3.6469 4.7775", "O 3.2424 0.6146 2.4444", "O 1.3715 1.1462 4.2499", "O 2.7673 2.5007 0.6389"], "static_permittivity_in_r2SCAN_xx_yy_zz": [4.4, 4.4, 4.6], "supercells": {"small": {"atoms": 72, "nearest_image_Å": 10.1}, "main": {"atoms": 144, "nearest_image_Å": 13, "matrix": [[-2, 1, 0], [-2, -3, 0], [2, 1, 2]], "k_point": [0.23, -0.23, -0.25]}, "large": {"atoms": 288, "nearest_image_Å": 16.9}}}, "notes_on_the_results": {"notes_with_values_in_HSE06_unless_they_name_another_method": ["Zr_Si–K_i(-1) has more of the host's atoms off their sites than at +1, so its further carriers may be held by the rearranged host as much as by the defect.", "Zr_Si–K_i(-1) moves, in r²SCAN, by +0.28 eV in the large cell, so its energy isn't converged with the size.", "Zr_Si(-2) has a state in which atoms of the host have left their sites to take the further electrons, which isn't counted. It would lie under the more positive charges for a Fermi level above 7.19 eV.", "K_i(-1) has more of the host's atoms off their sites than at +1, so its further carriers may be held by the rearranged host as much as by the defect."]}, "run_times": ["search of many r²SCAN relaxations, four at a time, in the small cell, 8 runs (72 to 73 atoms): 691 to 2,028 s each on 16 vCPUs (AMD EPYC).", "r²SCAN relaxation, in the main cell, 40 runs: 29 to 300 s each on 8 vCPUs (AMD EPYC, Intel Xeon).", "HSE06 band edges, in the primitive cell (9 atoms): 14 s on 32 vCPUs (AMD EPYC).", "r²SCAN band edges, in the primitive cell, 2 runs (9 atoms): 5 to 16 s each on 32 vCPUs (AMD EPYC).", "HSE06 relaxation, in the main cell, 11 runs: 5 to 22 s each on one H100.", "r²SCAN relaxation, in the large cell: 27 s on 32 vCPUs (AMD EPYC).", "r²SCAN relaxation, in the large cell, 2 runs: 6 to 7 s each on one H100.", "PBE0 relaxation, in the main cell, 3 runs: 5 to 6 s each on one H100.", "PBE0 band edges, in the primitive cell (9 atoms): 12 s on 32 vCPUs (AMD EPYC)."]}